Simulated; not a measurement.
{"formula": "Ba3Rh4Ge4", "space_group": "I-43m", "property": "relaxed structure and formation energy", "method": {"name": "r²SCAN", "program": "dft", "known_error": "On alloys and other crystals with few anions or none in our tests, it missed measured formation enthalpies by 0.05 eV per atom and volumes by 1.5% on average. Its competing phases and elements may have used any of our builds. Put on one zero, their energies agreed within 0.13 meV per atom in nine of ten, but about one magnetic run in fifty ended in another state."}, "notes": ["A learned potential took the relaxation's first steps, and DFT finished it. No distortion of lower symmetry was looked for, except any that an order of spins or orbitals brings, so the crystal may be unstable against one.", "The hull is built from a list of measured and predicted phases of these elements, in the same method. Most of those were relaxed by a learned potential and then loosely by DFT, which in a few left the potential's cell as it was.", "In our tests the cohesive energies of 22 transition metals missed by 0.4 eV per atom on average, and a compound carries its elements' errors in proportion.", "The states at the Fermi level are averaged over about 0.1 eV.", "The formation energy is relative to bcc Ba, fcc Rh and diamond Ge.", "Our list of phases has no other structure of this formula, so none was compared."], "structure": {"cell": {"a": 7.877}, "sites": [["Ba", "6b", 0, 0.5, 0.5], ["Rh", "8c", 0.1302, 0.1302, 0.1302], ["Ge", "8c", 0.3145, 0.3145, 0.3145]], "relaxed_in": "r²SCAN", "before_relaxation": {"source": "a calculated one from the Alexandria database", "space_group": "I-43m", "cell": {"a": 7.945}, "sites": [["Ba", "6b", 0, 0.5, 0.5], ["Rh", "8c", 0.1306, 0.1306, 0.1306], ["Ge", "8c", 0.3143, 0.3143, 0.3143]]}}, "values": {"formation_energy_eV_per_atom": -0.696, "energy_above_hull_meV_per_atom": 98, "cohesive_energy_eV_per_atom": 4.64, "band_gap_eV": 0.0, "states_at_fermi_level_per_eV_per_atom": 0.47, "unenhanced_sommerfeld_coefficient_mJ_per_K2_per_mol_of_atoms": 1.12, "density_g_per_cm3": 7.57, "volume_Å3_per_atom": 22.22, "magnetic_order": "none", "dimensions_of_bonding": 3, "is_polar": false, "nearest_neighbours_Å": {"Rh–Ge": 2.51, "Ba–Ge": 3.23}, "neighbours": {"Ba": "8 Ge (4 at 3.23 and 4 at 3.80 Å), 4 Rh at 3.25 Å and 4 Ba at 3.94 Å", "Rh": "4 Ge (1 at 2.51 and 3 at 2.56 Å), 3 Rh at 2.90 Å and 3 Ba at 3.25 Å", "Ge": "4 Rh (1 at 2.51 and 3 at 2.56 Å) and 6 Ba (3 at 3.23 and 3 at 3.80 Å)"}, "lowest_mixture_of_other_formulas": [{"formula": "BaRhGe", "space_group": "P4/nmm", "share_of_atoms": 0.545, "formation_energy_eV_per_atom": -0.769, "structure_is_from": "OQMD"}, {"formula": "BaRh2Ge2", "space_group": "I4/mmm", "share_of_atoms": 0.455, "formation_energy_eV_per_atom": -0.824, "structure_is_from": "the Materials Project"}], "energy_above_that_mixture_meV_per_atom": 98}, "notes_on_the_results": {"notes": ["No lower state came from starting with parallel spins."]}, "run_times": {"relaxation_and_ground_state": ["The learned potential PET-MAD, first guess at the structure, which DFT may not use (11 atoms): 11 s on 4 vCPUs (AMD EPYC).", "r²SCAN single point, 5 runs (11 atoms): from 9 s (5×5×5 k-mesh, spin-polarised, light settings) to 31 s (8×8×8 k-mesh) on 4 vCPUs (Intel Xeon), summing to 86 s.", "r²SCAN relaxation (11 atoms, 6×6×6 k-mesh, 5 steps): 31 s on 4 vCPUs (Intel Xeon).", "r²SCAN single point with band energies (11 atoms, 6×6×6 k-mesh, bands at 50 k-points): 45 s on 4 vCPUs (Intel Xeon).", "Together these used 12 vCPU-minutes."]}}